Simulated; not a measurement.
{"step": "Ir(CH2CHCH2)(CH2CCH2)* → Ir(CH2CHCH2)* + CH2CCH2*", "face": "Ir(211)", "about": "Part of a network of reactions for the thermal atomic layer deposition of Ir on itself. The slab was cut from the crystal at rev-vdW-DF2's lattice (a = 3.859 Å), and is 8.5 Å thick, with its lowest 50% of atoms held. It has (111) terraces three atoms wide, between (100) steps. In rev-vdW-DF2's tests of this slab with Cl, CO and an adatom, a finer k-mesh than the energies' moved an energy of adsorption by up to 0.008 eV (0.4%), a wider cell (where the site was the same) by 0.009 eV (0.5%), and more held layers by 0.02 eV (1.2%), where the percentages are of those energies' mean size.", "method": "Plane-wave PAW DFT in our DFT code. rev-vdW-DF2 made the structures and vibrations, from starts that learned potentials proposed, and r²SCAN+rVV10, optB88-vdW and RPBE are single points on those structures. optB88-vdW is close kin to rev-vdW-DF2, so their agreement shows little, and RPBE has no dispersion, so it binds large fragments too weakly. A star marks what is adsorbed. Each fragment is alone in its cell on a clean face, where a film that grows is crowded and rough. Energies are electronic, with no zero-point energy unless they say so. The slab is Ir72, with its lowest 36 atoms held, in a cell of 1.09 nm² by 25 Å, with a dipole correction. Its k-mesh is 2×2 shifted for structures and 3×3 shifted for energies, which are extrapolated from a Gaussian smearing of 0.2 eV. Each energy had a search for lower electronic states. rev-vdW-DF2's also tested for a magnet, and the other methods have spin only where it found one. Wavenumbers are with the slab held still, so by the reduced mass the stretch of a bond to one of its atoms is too low, by up to about half where that atom is much the lighter. Reactants and products are each at their lowest found, and apart, from runs that aren't among those timed here. Atoms count as bonded within 1.22 times the sum of their covalent radii plus 0.1 Å, and hollows of different stacking aren't told apart.", "search": "The learned potential PET-MAD began 32 scans, and refined the lowest, which it also tried at 24 other places. Another learned potential climbed from 32 copies of the lowest tops. DFT tried 3 of the lowest paths, and a lower one may exist. Moves between sites and conformers are taken to be faster than the step. One calculator jumped between all these structures, which is the likely cause of any warning on its trajectory's energy.", "known_errors": ["Against 15 barriers of small molecules on Ru, Rh, Ir and NiAl, derived from measurements (three are those of functionals that match molecular beams, one of them RPBE), the mean absolute error was 0.41 eV (46% of the mean size) in rev-vdW-DF2, 0.50 (55%) in r²SCAN+rVV10, 0.35 (39%) in optB88-vdW and 0.16 (18%) in RPBE. On average rev-vdW-DF2 put the 7 from the gas 0.56 eV (77%) too low, the 5 splittings on the surface 0.29 eV (31%) too low and the 3 recombinations 0.28 eV (22%) too high. In rev-vdW-DF2, 29 differences between them of over 0.2 eV (0.87 on average) were 58% off, and 86% had the right sign. So rev-vdW-DF2 missed our pass mark (0.2 eV and 25%, with differences under 50% off and 85% right in sign). RPBE met it. Trends between faces are barely tested. No measured case had a halogen, a precursor or a large ligand, or was on Mo or a silicide.", "In all 26 whole reactions that were checked against tabulated enthalpies (of metal halides, carbonyls and RuO₄), all four methods put the way from the gaseous precursor to the film too far uphill, by a mean 1.6 to 1.9 eV a molecule (47% to 57% of the mean size). Their spread doesn't show this error, and how it's shared among the steps is unknown.", "A random 162 steps were searched again on PET-MAD alone, about three times as hard and from another seed. In rev-vdW-DF2 its top was over 0.1 eV lower (about 14% of a typical barrier) in 24, and that much higher in 11. Only 10 of the lower ones were converged saddles that lead to the products, and those were at most 0.5 eV lower.", "As a test of the program alone, VASP made r²SCAN+rVV10 single points on the same structures for 1099 steps of smaller fragments without spin. Its barriers differed from our DFT code's by a mean 0.004 eV (0.6% of their mean size), and by at most 0.03."], "outcome": "The top is a saddle that was converged on DFT's forces, with a negative curvature along its mode. DFT relaxations from its two sides gave the structures before and after it. Those could stop at 0.05 eV/Å, so either may be a shelf and no true minimum.", "top_above_the_reactants_eV": {"rev-vdW-DF2": 0.76, "r²SCAN+rVV10": 0.8, "optB88-vdW": 0.72, "RPBE": 0.75, "range": "0.08 eV, 11% of their mean size (0.08 eV without RPBE)"}, "reaction_energy_eV": {"rev-vdW-DF2": -0.18, "r²SCAN+rVV10": -0.16, "optB88-vdW": -0.22, "RPBE": -0.39, "range": "0.23 eV, 97% of their mean size (0.06 eV without RPBE)", "signs": "agree"}, "rates": {"about": "By transition-state theory, at kT/h over the highest in free energy of the top and the two sides, with no tunnelling, diffusion or count of equivalent paths. Where two fragments meet, a constant is per site, and is to be multiplied by both coverages. The adsorbate's atoms vibrate harmonically on a rigid slab, with imaginary modes and those under 50 cm⁻¹ raised to that, which understates the entropy of what is loosely bound.", "°C": [200, 300, 400], "forward": {"rev-vdW-DF2_zero_point_change_to_the_top_eV": -0.03, "rev-vdW-DF2_prefactor_over_the_top_at_300_°C_per_s": "1.0e+13", "log10_rate_constant_per_s": {"rev-vdW-DF2": [5.1, 6.5, 7.5], "r²SCAN+rVV10": [4.7, 6.2, 7.3], "optB88-vdW": [5.5, 6.9, 7.8], "RPBE": [5.3, 6.7, 7.7], "range": [0.8, 0.7, 0.5], "range_without_RPBE": [0.8, 0.7, 0.5]}}, "backward": {"rev-vdW-DF2_zero_point_change_to_the_top_eV": -0.08, "rev-vdW-DF2_prefactor_over_the_top_at_300_°C_per_s": "8.1e+12", "log10_rate_constant_per_s": {"rev-vdW-DF2": [3.7, 5.3, 6.5], "r²SCAN+rVV10": [3.5, 5.2, 6.4], "optB88-vdW": [3.7, 5.4, 6.5], "RPBE": [1.7, 3.7, 5.1], "range": [2.0, 1.7, 1.4], "range_without_RPBE": [0.2, 0.2, 0.1]}}}, "in_rev-vdW-DF2": {"apart": {"Ir(CH2CHCH2)(CH2CCH2)*": "Ir to 5 Ir; C to 2 Ir (×2); C to 1 Ir", "Ir(CH2CHCH2)*": "Ir to 5 Ir; C to 1 Ir", "CH2CCH2*": "C to 1 Ir (×2); C to 2 Ir"}, "along_the_path": {"before": {"eV_against_the_top_on_the_structures_mesh": -0.77, "parting_Ir1–C14_Å": 2.18, "bonded": "Ir to 5 Ir; C to 2 Ir (×2); H to 1 Ir; C to 1 Ir"}, "top": {"eV_against_the_top_on_the_structures_mesh": 0.0, "parting_Ir1–C14_Å": 3.09, "bonded": "Ir to 5 Ir; C to 2 Ir (×2); H to 1 Ir; C to 1 Ir"}, "after": {"eV_against_the_top_on_the_structures_mesh": -0.47, "parting_Ir1–C14_Å": 3.8, "bonded": "Ir to 5 Ir; C to 2 Ir (×2); H to 1 Ir; C to 1 Ir (×2)"}}, "at_the_top": {"bonds_to_the_slab_Å": {"Ir1–Ir(s)": [2.62, 2.64, 2.68, 2.69, 2.72], "C2–Ir(s)": [2.12, 2.47], "H3–Ir(s)": [1.96], "C10–Ir(s)": [2.16], "C13–Ir(s)": [2.07, 2.17]}, "own_bonds_Å": {"C2–H3": 1.17, "Ir1–C5": 2.22, "C2–C5": 1.49, "Ir1–C7": 2.14, "C5–C7": 1.42, "C10–C13": 1.45, "C13–C14": 1.39}, "bader_charge_e": -0.29, "bader_charges_e": {"Ir1": 0.14, "C2": -0.19, "C5": -0.06, "C7": -0.12, "C10": -0.11, "C13": -0.22, "C14": -0.08}, "work_function_eV": {"clean": 5.53, "with_it": 4.51}, "d_band_centre_of_the_bonded_atoms_when_clean_eV": -2.05, "largest_move_of_a_slab_atom_Å": 0.13, "wavenumbers_cm-1": "218i 74 94 103 112 132 160 190 228 252 318 372 393 407 437 497 500 565 620 719 746 803 859 902 912 929 948 956 965 1119 1131 1144 1189 1299 1319 1377 1420 1433 1443 2262 2967 2981 2984 2998 3021 3075 3076 3081", "structure_Å": "Ir1 0.00 0.00 0.85; C2 -2.90 0.23 1.80; H3 -3.78 0.99 1.85; H4 -3.17 -0.54 2.55; C5 -1.61 0.93 2.05; H6 -1.59 2.00 1.80; C7 -0.58 0.40 2.87; H8 0.13 1.08 3.35; H9 -0.76 -0.54 3.41; C10 1.03 -4.40 2.11; H11 0.08 -4.95 2.16; H12 1.76 -4.68 2.88; C13 1.02 -3.04 1.62; C14 1.95 -2.08 2.04; H15 2.28 -1.26 1.39; H16 2.41 -2.15 3.03; Ir(s) -0.95 0.93 -1.41; Ir(s) 1.17 -0.82 -1.37; Ir(s) 1.50 1.73 -0.61; Ir(s) -0.30 -2.56 0.11; Ir(s) -2.42 -0.90 0.07; Ir(s) -4.51 0.87 0.03; Ir(s) 1.85 -4.35 0.11"}}, "run_times": ["a search for a fragment's poses with the learned potential PET-MAD (88 atoms): 1,220 s on 16 vCPUs (AMD EPYC).", "a search for a step's saddles with the learned potential PET-MAD (88 atoms): 1,899 s on 16 vCPUs (Intel Xeon).", "rev-vdW-DF2 search for a saddle and its ends in our DFT code, with the learned potential PET-MAD choosing the steps, 2 runs (88 atoms): 461 to 3,572 s each on 16 vCPUs (AMD EPYC).", "rev-vdW-DF2 relaxation of a slab in our DFT code (72 atoms): 37 s on 16 vCPUs (AMD EPYC).", "rev-vdW-DF2 single point on a slab in our DFT code, with a search for lower electronic states, 3 runs (72 to 88 atoms): 23 to 634 s each on 16 vCPUs (AMD EPYC, Intel Xeon).", "r²SCAN+rVV10 single point on a slab in our DFT code, with a search for lower electronic states, 2 runs (72 to 88 atoms): 120 to 701 s each on 16 vCPUs (AMD EPYC, Intel Xeon).", "optB88-vdW single point on a slab in our DFT code, with a search for lower electronic states, 2 runs (72 to 88 atoms): 48 to 179 s each on 16 vCPUs (AMD EPYC, Intel Xeon).", "RPBE single point on a slab in our DFT code, with a search for lower electronic states, 2 runs (72 to 88 atoms): 37 to 58 s each on 16 vCPUs (AMD EPYC).", "searches for saddles and their ends with a learned potential, and not DFT (88 atoms): 48 s on one shared H100.", "rev-vdW-DF2 force constants of an adsorbate by finite differences in our DFT code, 3 runs (88 atoms): 539 to 1,503 s each on 16 vCPUs (AMD EPYC, Intel Xeon)."]}